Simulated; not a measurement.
{"formula": "Cr3GaCN", "space_group": "P-3m1", "property": "altermagnetism and spin splitting", "method": {"name": "r²SCAN", "program": "dft", "known_error": "Its classing of a given order agreed with a second analysis for all 137 antiferromagnets in our tests, so it is as sure as the calculated order and structure."}, "notes": ["The remaining notes are on the crystal's structure and ground state.", "r²SCAN can give a metal moments that are too large, or that the real one lacks, and can choose the wrong order."], "caution": "The crystal's structure or ground state is in some doubt; see the notes after the results.", "structure": {"cell": {"a": 2.905, "c": 17.666}, "sites": [["Cr", "1a", 0, 0, 0], ["Cr", "1b", 0, 0, 0.5], ["Cr", "2d", "1/3", "2/3", 0.1301], ["Cr", "2d", "1/3", "2/3", 0.3661], ["Ga", "2c", 0, 0, 0.2468], ["C", "2d", "1/3", "2/3", 0.93], ["N", "2d", "1/3", "2/3", 0.5694]], "relaxed_in": "r²SCAN", "starting_structure": "a calculated one from the Open Quantum Materials Database"}, "values": {"is_altermagnet": false, "largest_spin_moment_within_a_sphere_μB": 2.32}, "ground_state": {"method": "r²SCAN", "program": "dft", "energy_above_hull_meV_per_atom": 36, "magnetic_order": "antiferromagnetic"}, "notes_on_the_results": {"notes": ["In the calculated order, spins are opposed in 1/3 of the Cr1–Cr3 pairs at 2.84 Å and in 1/3 of the Cr2–Cr4 pairs at 2.90 Å. An element's sites are numbered as they come in the structure. The real crystal's pattern can be another.", "It isn't an altermagnet, since a translation takes one spin's atoms to the other's, which makes the two spins' bands the same at every k-point. None of the orders that were searched is one.", "The remaining notes are on the crystal's structure and ground state.", "In its magnetic order, a distortion strains the crystal by up to 2.1% and shifts atoms by up to 0.10 Å, which is averaged out in the structure that is given."]}}